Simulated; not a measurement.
{"material": "amorphous Sm₂O₃ on GaN", "family": "amorphous insulators on GaN and silicon carbide", "design": {"channel": "GaN", "host": "Sm", "guest": null, "share": 0.1, "nitrogen": 0}, "what": "one cell of amorphous Sm₂O₃", "formula": "Sm38O57", "method": "Quenched from the melt with the learned potential PET-MAD, which also gave the vibrations, and relaxed with its cell in r²SCAN (our DFT code). The gap with vibrations is from one snapshot, so its difference from the gap at rest is noisy. A gap is at Γ. It passes over one filled level for every 20 anions, and up to as many empty ones that are spread over fewer than ten atoms. The optical permittivity is from r²SCAN in VASP.", "check_against_measurements": {"summary": "Barriers for holes were compared with 18 photoemission values from three groups, mostly of simple oxides on GaN. A change of insulator within one group's values was 0.63 eV off, against 1.03 eV for predicting no change, but among the metal oxides alone it was hardly better than predicting no change. Barriers for electrons failed the same check (1.6 eV off, no better than no change), and oxynitrides, the interface's own dipole and the other properties are unchecked.", "properties": {"barrier for holes": {"bar": "missed, with an error in a change of 0.63 eV, where 0.5 was allowed and predicting no change gives 1.03", "least_change_taken_as_resolved": "0.65 eV"}}, "failed": {"barrier for electrons": "an error in a change of 1.63 eV, against a bar of 0.50 and 1.60 for predicting no change"}}, "known_limit": "Against 12 measured cases on GaN and SiC, ten of this method's conduction edges were within about 0.8 eV, as often high as low. MgO's was about 3 eV too low, and that of an oxide of Al and Ti 1.5 eV too high. So a change in the barrier for electrons between insulators was no better than predicting none. Where our DFT code holds a lanthanide's 4f shell in the core, it uses pslibrary's PAW files with an added f projector. That projector was set by agreement with VASP, so a repeat in VASP isn't wholly independent.", "caveats": ["The learned potential treated Sm as Y. DFT has Sm with its 4f shell in the core, so the edges leave out any 4f levels.", "By our own rule, a cell is partly crystallised if its cations' strongest Bragg peak is over half a perfect crystal's. Glassy ones have 0.15 to 0.4 of it, and some lie between.", "The hybrid's gaps of these glasses can miss those of real films by about 2 eV either way. Silica's is 9.9 eV against a measured 8.9 (Afanas'ev and Stesmans, 2000), and MgO's barriers on GaN are 2.3 eV for holes and 0.1 for electrons, against a measured 1.2 and 2.8 (Supardan and colleagues, 2019)."], "quench_ps": 14.1, "partly_crystallised": true, "density_g_cm3": 7.099, "optical_permittivity_zz": 3.998, "gap_ev": {"r2scan": 3.649, "hse06": 4.604, "dielectric_dependent_pbe0": 5.334, "dielectric_dependent_pbe0_with_vibrations": 5.264}, "cations": {"Sm": {"anions_around": 6.053, "median_bond_angstrom": 2.352}}, "largest_force_left_ev_angstrom": 0.012, "structure_from_learned_potential": {"lattice_angstrom": [[11.301, 0.0, 0.0], [0.0, 11.301, 0.0], [0.0, 0.0, 11.301]], "sites_fractional": [["Sm", 0.2673, 0.2579, 0.4702], ["Sm", 0.2825, 0.415, 0.1895], ["O", 0.394, 0.3007, 0.3161], ["Sm", 0.8966, 0.8072, 0.3615], ["O", 0.241, 0.639, 0.4948], ["O", 0.6219, 0.1257, 0.8862], ["O", 0.7745, 0.7433, 0.7004], ["Sm", 0.7888, 0.1774, 0.7895], ["O", 0.2972, 0.8873, 0.6272], ["Sm", 0.5184, 0.5882, 0.0849], ["O", 0.9267, 0.4684, 0.1194], ["O", 0.4542, 0.421, 0.5674], ["Sm", 0.7229, 0.7478, 0.8819], ["O", 0.3404, 0.9865, 0.8668], ["O", 0.912, 0.2585, 0.6596], ["O", 0.5802, 0.1369, 0.1292], ["O", 0.1644, 0.5883, 0.2491], ["O", 0.6519, 0.5737, 0.9075], ["O", 0.4845, 0.7788, 0.4372], ["Sm", 0.904, 0.6104, 0.6566], ["Sm", 0.9502, 0.8961, 0.7984], ["O", 0.6495, 0.4443, 0.1149], ["Sm", 0.0096, 0.67, 0.1298], ["O", 0.4255, 0.5353, 0.2577], ["Sm", 0.3941, 0.9647, 0.4801], ["O", 0.3763, 0.2483, 0.0635], ["Sm", 0.3321, 0.6931, 0.3268], ["O", 0.9692, 0.4868, 0.7956], ["O", 0.291, 0.9942, 0.1248], ["Sm", 0.9166, 0.0022, 0.0877], ["Sm", 0.0889, 0.5108, 0.4124], ["Sm", 0.2255, 0.0548, 0.7175], ["Sm", 0.4361, 0.8249, 0.7499], ["Sm", 0.0088, 0.2966, 0.1881], ["O", 0.0449, 0.7315, 0.7238], ["O", 0.0705, 0.1098, 0.1617], ["O", 0.366, 0.5068, 0.025], ["Sm", 0.6254, 0.9844, 0.0121], ["O", 0.7957, 0.9323, 0.9348], ["O", 0.2212, 0.4791, 0.7878], ["O", 0.1774, 0.4184, 0.5606], ["Sm", 0.3055, 0.363, 0.9142], ["Sm", 0.5826, 0.288, 0.0047], ["Sm", 0.6019, 0.8401, 0.2927], ["O", 0.7278, 0.8407, 0.4499], ["O", 0.1506, 0.3254, 0.0569], ["O", 0.5437, 0.827, 0.9274], ["Sm", 0.0873, 0.3385, 0.7119], ["O", 0.5534, 0.0221, 0.3607], ["O", 0.6445, 0.586, 0.376], ["O", 0.9132, 0.414, 0.3891], ["O", 0.1496, 0.3423, 0.3197], ["O", 0.1314, 0.183, 0.5885], ["Sm", 0.1344, 0.6375, 0.8636], ["Sm", 0.3262, 0.8362, 0.0069], ["Sm", 0.5225, 0.4271, 0.3867], ["O", 0.9808, 0.6741, 0.4841], ["O", 0.4603, 0.7708, 0.1644], ["O", 0.6797, 0.322, 0.3537], ["O", 0.2826, 0.0896, 0.3671], ["O", 0.0248, 0.9378, 0.4325], ["Sm", 0.7797, 0.4934, 0.2628], ["Sm", 0.5002, 0.1527, 0.7312], ["Sm", 0.3247, 0.544, 0.6354], ["Sm", 0.976, 0.0845, 0.5537], ["Sm", 0.7144, 0.1406, 0.2715], ["O", 0.0358, 0.0184, 0.9256], ["O", 0.3032, 0.7207, 0.8328], ["O", 0.7343, 0.9473, 0.1856], ["O", 0.8364, 0.0138, 0.6832], ["O", 0.8145, 0.1273, 0.4427], ["O", 0.0698, 0.9595, 0.6681], ["O", 0.0003, 0.8599, 0.1974], ["O", 0.5072, 0.6411, 0.6831], ["Sm", 0.5987, 0.4649, 0.7464], ["Sm", 0.136, 0.8071, 0.5499], ["Sm", 0.6944, 0.0088, 0.5496], ["Sm", 0.7911, 0.3223, 0.516], ["O", 0.4798, 0.3303, 0.831], ["O", 0.1603, 0.7392, 0.0268], ["O", 0.2513, 0.8535, 0.3839], ["O", 0.1993, 0.2192, 0.8286], ["O", 0.538, 0.9657, 0.6472], ["O", 0.7359, 0.4989, 0.6105], ["Sm", 0.4084, 0.1317, 0.2204], ["Sm", 0.635, 0.6841, 0.5392], ["O", 0.8453, 0.1836, 0.1392], ["Sm", 0.15, 0.9731, 0.2774], ["O", 0.6624, 0.2035, 0.642], ["Sm", 0.8368, 0.4852, 0.9499], ["Sm", 0.189, 0.1235, 0.0064], ["O", 0.73, 0.345, 0.8696], ["O", 0.3657, 0.1354, 0.5983], ["O", 0.8999, 0.6784, 0.9513], ["O", 0.8446, 0.6726, 0.2385]]}, "structure_after_r2scan": {"lattice_angstrom": [[11.844, 0.026, -0.688], [0.026, 11.433, 0.337], [-0.688, 0.337, 11.495]], "sites_fractional": [["Sm", 0.2811, 0.2717, 0.4636], ["Sm", 0.2381, 0.428, 0.1743], ["O", 0.374, 0.3128, 0.2966], ["Sm", 0.888, 0.8099, 0.3541], ["O", 0.2282, 0.6468, 0.485], ["O", 0.6881, 0.0699, 0.8978], ["O", 0.7672, 0.7545, 0.6877], ["Sm", 0.835, 0.1599, 0.7999], ["O", 0.3147, 0.8822, 0.6449], ["Sm", 0.4563, 0.6182, 0.0619], ["O", 0.8281, 0.4214, 0.1097], ["O", 0.4416, 0.4238, 0.5175], ["Sm", 0.7471, 0.729, 0.8828], ["O", 0.4162, 0.9905, 0.879], ["O", 0.932, 0.2487, 0.6544], ["O", 0.5507, 0.1483, 0.1135], ["O", 0.1429, 0.6123, 0.2312], ["O", 0.7308, 0.542, 0.8696], ["O", 0.4735, 0.7723, 0.4402], ["Sm", 0.9122, 0.6207, 0.6622], ["Sm", 0.9945, 0.8786, 0.8347], ["O", 0.5854, 0.4702, 0.1167], ["Sm", 0.0024, 0.7208, 0.1052], ["O", 0.3859, 0.5587, 0.2327], ["Sm", 0.4026, 0.964, 0.4868], ["O", 0.2924, 0.2676, 0.0745], ["Sm", 0.3067, 0.707, 0.3228], ["O", 0.0087, 0.4775, 0.7733], ["O", 0.2426, 0.0252, 0.1206], ["Sm", 0.8791, 0.015, 0.087], ["Sm", 0.0711, 0.5271, 0.3971], ["Sm", 0.2608, 0.0636, 0.7215], ["Sm", 0.4593, 0.8025, 0.7713], ["Sm", 0.9596, 0.3016, 0.2161], ["O", 0.0678, 0.727, 0.7253], ["O", 0.0263, 0.1291, 0.1705], ["O", 0.3035, 0.5093, 0.0049], ["Sm", 0.5878, 0.9771, 0.0157], ["O", 0.8678, 0.8522, 0.979], ["O", 0.2576, 0.4718, 0.772], ["O", 0.1838, 0.4219, 0.5428], ["Sm", 0.3494, 0.3471, 0.9113], ["Sm", 0.667, 0.3081, 0.0387], ["Sm", 0.5802, 0.8246, 0.2924], ["O", 0.7262, 0.8197, 0.4452], ["O", 0.0585, 0.3589, 0.056], ["O", 0.583, 0.7849, 0.949], ["Sm", 0.1094, 0.3386, 0.6937], ["O", 0.5302, 0.0108, 0.3455], ["O", 0.6253, 0.6154, 0.3439], ["O", 0.9003, 0.4103, 0.3792], ["O", 0.1308, 0.3563, 0.3153], ["O", 0.1505, 0.1779, 0.58], ["Sm", 0.1682, 0.6163, 0.8723], ["Sm", 0.3018, 0.8826, 0.0065], ["Sm", 0.5114, 0.437, 0.3418], ["O", 0.9785, 0.6773, 0.4915], ["O", 0.4233, 0.7994, 0.1515], ["O", 0.6684, 0.3191, 0.34], ["O", 0.2885, 0.1008, 0.3688], ["O", 0.0212, 0.9375, 0.4436], ["Sm", 0.7587, 0.5118, 0.2538], ["Sm", 0.5421, 0.1354, 0.7428], ["Sm", 0.3395, 0.5359, 0.6136], ["Sm", 0.9863, 0.0777, 0.5697], ["Sm", 0.684, 0.1208, 0.2898], ["O", 0.9787, 0.0705, 0.9254], ["O", 0.3388, 0.7247, 0.8929], ["O", 0.7146, 0.9367, 0.1928], ["O", 0.8693, 0.9935, 0.7018], ["O", 0.7978, 0.1059, 0.4666], ["O", 0.1025, 0.9636, 0.7014], ["O", 0.9899, 0.883, 0.2055], ["O", 0.5148, 0.6249, 0.6908], ["Sm", 0.6412, 0.4267, 0.7466], ["Sm", 0.1434, 0.8091, 0.5614], ["Sm", 0.7219, 0.9493, 0.5822], ["Sm", 0.7865, 0.315, 0.5145], ["O", 0.5224, 0.3094, 0.852], ["O", 0.1345, 0.7983, 0.98], ["O", 0.2467, 0.868, 0.3947], ["O", 0.2134, 0.2177, 0.8366], ["O", 0.5586, 0.9498, 0.6589], ["O", 0.742, 0.4962, 0.593], ["Sm", 0.3877, 0.142, 0.2107], ["Sm", 0.6286, 0.6651, 0.5403], ["O", 0.7956, 0.1825, 0.1539], ["Sm", 0.1346, 0.9998, 0.2917], ["O", 0.6769, 0.2343, 0.6626], ["Sm", 0.907, 0.4545, 0.9377], ["Sm", 0.1278, 0.175, 0.0156], ["O", 0.7761, 0.3171, 0.8827], ["O", 0.3897, 0.1387, 0.607], ["O", 0.9502, 0.6474, 0.9233], ["O", 0.8831, 0.6571, 0.2393]]}, "run_times": ["r²SCAN and HSE06 on the channel's crystal in our DFT code (4 atoms): 11 s on 16 vCPUs (Intel Xeon).", "melt, quench and vibrations of the glass with PET-MAD, 6 runs (95 atoms): 1,280 to 1,773 s each on 4 vCPUs (AMD EPYC).", "r²SCAN relaxation of the glass in our DFT code, 6 runs (95 atoms): 160 to 521 s each on 16 vCPUs (AMD EPYC, Intel Xeon).", "levels of the glass in our DFT code, once with HSE06 and twice with dielectric-dependent PBE0, 6 runs (95 atoms): 225 to 435 s each on 16 vCPUs (AMD EPYC, Intel Xeon).", "melt and quench of the insulator on the channel with PET-MAD, 10 runs (277 atoms): 1,149 to 1,842 s each on 16 vCPUs (AMD EPYC).", "r²SCAN relaxation of the stack in our DFT code, 10 runs (367 atoms): 485 to 1,009 s each on 16 vCPUs (AMD EPYC, Intel Xeon)."]}